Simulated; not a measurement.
{"step": "CH3CH2OH* → CH3CHOH* + H*", "face": "Mo(110)", "about": "Part of a network of reactions for the thermal atomic layer deposition of Mo on itself. The slab was cut from the crystal at rev-vdW-DF2's lattice (a = 3.149 Å), and is 6.7 Å thick, with its lowest 50% of atoms held. In rev-vdW-DF2's tests of this slab with Cl, CO and an adatom, a finer k-mesh than the energies' moved an energy of adsorption by up to 0.03 eV (1.5%), a wider cell (where the site was the same) by 0.02 eV (0.8%), and more held layers by 0.02 eV (0.9%), where the percentages are of those energies' mean size. ", "method": "Plane-wave PAW DFT in our DFT code. rev-vdW-DF2 made the structures and vibrations, from starts that learned potentials proposed, and r²SCAN+rVV10, optB88-vdW and RPBE are single points on those structures. optB88-vdW is close kin to rev-vdW-DF2, so their agreement shows little, and RPBE has no dispersion, so it binds large fragments too weakly. A star marks what is adsorbed. Each fragment is alone in its cell on a clean face, where a film that grows is crowded and rough. Energies are electronic, with no zero-point energy unless they say so. The slab is Mo64, with its lowest 32 atoms held, in a cell of 1.12 nm² by 25 Å, with a dipole correction. Its k-mesh is 2×2 shifted for structures and 3×3 for energies, which are extrapolated from a Gaussian smearing of 0.2 eV. Each energy had a search for lower electronic states. rev-vdW-DF2's also tested for a magnet, and the other methods have spin only where it found one. Wavenumbers are with the slab held still, so by the reduced mass the stretch of a bond to one of its atoms is too low, by up to about half where that atom is much the lighter. Reactants and products are each at their lowest found, and apart, from runs that aren't among those timed here. Free molecules and solids were relaxed in rev-vdW-DF2 too, in cells and meshes of their own, and each method has one cutoff for them and the slab. Atoms count as bonded within 1.22 times the sum of their covalent radii plus 0.1 Å, and hollows of different stacking aren't told apart.", "search": "The learned potential PET-MAD began 18 scans and 40 guesses with the bonds half made, and refined the lowest, which it also tried at 24 other places. Another learned potential climbed from 32 copies of the lowest tops. DFT tried 3 of the lowest paths, and a lower one may exist. Moves between sites and conformers are taken to be faster than the step. One calculator jumped between all these structures, which is the likely cause of any warning on its trajectory's energy.", "known_errors": ["Against 15 barriers of small molecules on Ru, Rh, Ir and NiAl, derived from measurements (three are those of functionals that match molecular beams, one of them RPBE), the mean absolute error was 0.41 eV (46% of the mean size) in rev-vdW-DF2, 0.50 (55%) in r²SCAN+rVV10, 0.35 (39%) in optB88-vdW and 0.16 (18%) in RPBE. On average rev-vdW-DF2 put the 7 from the gas 0.56 eV (77%) too low, the 5 splittings on the surface 0.29 eV (31%) too low and the 3 recombinations 0.28 eV (22%) too high. In rev-vdW-DF2, 29 differences between them of over 0.2 eV (0.87 on average) were 58% off, and 86% had the right sign. So rev-vdW-DF2 missed our pass mark (0.2 eV and 25%, with differences under 50% off and 85% right in sign). RPBE met it. Trends between faces are barely tested. No measured case had a halogen, a precursor or a large ligand, or was on Mo or a silicide.", "A random 162 steps were searched again on PET-MAD alone, about three times as hard and from another seed. In rev-vdW-DF2 its top was over 0.1 eV lower (about 14% of a typical barrier) in 24, and that much higher in 11. Only 10 of the lower ones were converged saddles that lead to the products, and those were at most 0.5 eV lower.", "As a test of the program alone, VASP made r²SCAN+rVV10 single points on the same structures for 1099 steps of smaller fragments without spin. Its barriers differed from our DFT code's by a mean 0.004 eV (0.6% of their mean size), and by at most 0.03."], "outcome": "The top is a saddle that was converged on DFT's forces, with a negative curvature along its mode. DFT relaxations from its two sides gave the structures before and after it. Those could stop at 0.05 eV/Å, so either may be a shelf and no true minimum.", "top_above_the_reactants_eV": {"rev-vdW-DF2": 0.66, "r²SCAN+rVV10": 0.69, "optB88-vdW": 0.74, "RPBE": 0.78, "range": "0.12 eV, 17% of their mean size (0.08 eV without RPBE)"}, "top_above_the_free_molecule_eV": {"rev-vdW-DF2": -0.27, "r²SCAN+rVV10": -0.38, "optB88-vdW": -0.22, "RPBE": 0.65, "range": "1.03 eV, 271% of their mean size (0.16 eV without RPBE)", "signs": "differ, but only by RPBE's"}, "reaction_energy_eV": {"rev-vdW-DF2": -0.47, "r²SCAN+rVV10": -0.54, "optB88-vdW": -0.39, "RPBE": -0.23, "range": "0.31 eV, 76% of their mean size (0.15 eV without RPBE)", "signs": "agree"}, "rates": {"about": "By transition-state theory, at kT/h over the highest in free energy of the top and the two sides, with no tunnelling, diffusion or count of equivalent paths. Where two fragments meet, a constant is per site, and is to be multiplied by both coverages. The adsorbate's atoms vibrate harmonically on a rigid slab, with imaginary modes and those under 50 cm⁻¹ raised to that, which understates the entropy of what is loosely bound.", "°C": [200, 300, 400], "forward": {"rev-vdW-DF2_zero_point_change_to_the_top_eV": -0.18, "rev-vdW-DF2_prefactor_over_the_top_at_300_°C_per_s": "1.9e+12", "log10_rate_constant_per_s": {"rev-vdW-DF2": [7.1, 8.1, 8.8], "r²SCAN+rVV10": [6.8, 7.8, 8.5], "optB88-vdW": [6.3, 7.4, 8.2], "RPBE": [5.8, 7.0, 7.8], "range": [1.3, 1.1, 1.0], "range_without_RPBE": [0.8, 0.7, 0.6]}}, "backward": {"rev-vdW-DF2_zero_point_change_to_the_top_eV": 0.0, "rev-vdW-DF2_prefactor_over_the_top_at_300_°C_per_s": "1.6e+13", "log10_rate_constant_per_s": {"rev-vdW-DF2": [1.2, 3.3, 4.8], "r²SCAN+rVV10": [0.0, 2.3, 4.0], "optB88-vdW": [1.2, 3.3, 4.8], "RPBE": [2.3, 4.3, 5.7], "range": [2.3, 2.0, 1.7], "range_without_RPBE": [1.2, 1.0, 0.8]}}, "from_the_gas": {"about": "Of an ideal gas that is trapped at every collision, and then either leaves or takes this step, on 15 sites a nm².", "collisions_per_site_and_s_at_10_Pa": [12000.0, 11000.0, 10000.0], "log10_chance_per_collision": {"rev-vdW-DF2": [-0.5, -1.0, -1.3], "r²SCAN+rVV10": [0.0, -0.2, -0.5], "optB88-vdW": [-0.8, -1.3, -1.6], "RPBE": [-10.0, -8.9, -8.1], "range": [10.0, 8.7, 7.6], "range_without_RPBE": [0.8, 1.1, 1.1]}}}, "in_rev-vdW-DF2": {"apart": {"CH3CH2OH*": "O to 2 Mo", "CH3CHOH*": "C to 2 Mo; H to 1 Mo; O to 1 Mo", "H*": "H to 3 Mo"}, "along_the_path": {"before": {"eV_against_the_top_on_the_structures_mesh": -0.61, "parting_C5–H6_Å": 1.11, "bonded": "O to 1 Mo"}, "top": {"eV_against_the_top_on_the_structures_mesh": 0.0, "parting_C5–H6_Å": 1.49, "bonded": "C to 1 Mo; H to 1 Mo; O to 1 Mo"}, "after": {"eV_against_the_top_on_the_structures_mesh": -1.19, "parting_C5–H6_Å": 2.83, "bonded": "C to 2 Mo; H to 3 Mo; H to 1 Mo; O to 1 Mo"}}, "at_the_top": {"bonds_to_the_slab_Å": {"C5–Mo(s)": [2.42], "H6–Mo(s)": [1.83], "O8–Mo(s)": [2.26]}, "own_bonds_Å": {"C1–H2": 1.1, "C1–H3": 1.1, "C1–H4": 1.1, "C1–C5": 1.51, "C5–H7": 1.1, "C5–O8": 1.46, "O8–H9": 0.98}, "bader_charge_e": -0.36, "bader_charges_e": {"C1": 0.02, "H2": 0.03, "H3": 0.0, "H4": 0.01, "C5": 0.21, "H6": -0.17, "H7": 0.05, "O8": -1.09, "H9": 0.56}, "work_function_eV": {"clean": 4.84, "with_it": 4.19}, "d_band_centre_of_the_bonded_atoms_when_clean_eV": -0.21, "largest_move_of_a_slab_atom_Å": 0.13, "wavenumbers_cm-1": "1036i 74 106 133 201 242 268 341 418 467 676 788 886 1002 1032 1078 1204 1285 1353 1426 1432 1663 2913 2928 2981 3017 3489", "structure_Å": "C1 0.00 0.00 3.59; H2 -0.27 1.06 3.66; H3 -0.94 -0.57 3.50; H4 0.52 -0.30 4.51; C5 0.88 -0.20 2.38; H6 -0.25 -0.11 1.42; H7 1.81 0.40 2.46; O8 1.33 -1.58 2.26; H9 0.62 -2.19 2.54; Mo(s) 0.81 0.55 0.08; Mo(s) 1.81 -2.06 0.10"}}, "notes": ["No barrier was sought between the gas and its adsorbed state."], "run_times": ["a search for a fragment's poses with the learned potential PET-MAD (73 atoms): 307 s on 16 vCPUs (AMD EPYC).", "a search for a step's saddles with the learned potential PET-MAD (73 atoms): 495 s on 16 vCPUs (AMD EPYC).", "rev-vdW-DF2 search for a saddle and its ends in our DFT code, with the learned potential PET-MAD choosing the steps (73 atoms): 1,050 s on 16 vCPUs (AMD EPYC).", "rev-vdW-DF2 relaxation of a slab in our DFT code (64 atoms): 29 s on 16 vCPUs (AMD EPYC).", "rev-vdW-DF2 single point on a slab in our DFT code, with a search for lower electronic states, 3 runs (64 to 73 atoms): 20 to 423 s each on 16 vCPUs (AMD EPYC).", "r²SCAN+rVV10 single point on a slab in our DFT code, with a search for lower electronic states, 2 runs (64 to 73 atoms): 164 to 166 s each on 16 vCPUs (AMD EPYC).", "optB88-vdW single point on a slab in our DFT code, with a search for lower electronic states, 2 runs (64 to 73 atoms): 41 to 73 s each on 16 vCPUs (AMD EPYC).", "RPBE single point on a slab in our DFT code, with a search for lower electronic states, 2 runs (64 to 73 atoms): 45 to 71 s each on 16 vCPUs (AMD EPYC).", "searches for saddles and their ends with a learned potential, and not DFT (73 atoms): 7 s on one shared H100.", "rev-vdW-DF2 force constants of an adsorbate by finite differences in our DFT code, 2 runs (73 atoms): 498 to 873 s each on 16 vCPUs (AMD EPYC)."]}